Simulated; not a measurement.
{"series": "H going under NiAl(110)", "what_changes": "the coverage", "about": "These values are gathered from the members' own records, and the series may have further members that aren't given here. A pair of members is compared in the methods that have both. The methods disagree on it if two put it in opposite orders, each by more than any stated margin, and it's otherwise too close to tell if one is within that margin. Signs are counted likewise. A percentage is null where the mean size is within the margin. Agreement between methods doesn't show that they're right.", "quantities": [{"quantity": "the shallow state's energy over that on the face, in eV", "methods_and_checks": ["Plane-wave PAW DFT in VASP 6.6.1, with its usual datasets at 450 eV. rev-vdW-DF2 made the structures, from the proposals of the learned potential PET-MAD. RPBE, BEEF-vdW and r²SCAN+rVV10 are single points on those, with all lengths scaled to each one's own lattice. The face is an ideal one, in a small cell with no other defect, and energies are electronic unless they say otherwise. The shallow zone is the first 2 to 3 Å under the face, and the deep one the next as many. The values are for one atom going under, while any others stay on the face. Our check against measurements, mostly quoted ones, had only lone atoms in pure metals, with no halogen and only two on a lattice site. It added the interstitials' zero-point energies. For the deepest H's energy against the enthalpy of solution in the bulk, in 14 cases (H), rev-vdW-DF2 was off by a mean 0.11 eV (24% of their mean size), and by 21% in the changes between them, which met our mark. The first figure is 42% in RPBE, 52% in BEEF-vdW and 23% in r²SCAN+rVV10. For the face's state against the deepest, beside the enthalpy of segregation, in 15 cases (C, S, Si and H), rev-vdW-DF2 was off by a mean 0.29 eV (23% of their mean size), and by 56% in the changes between them, which missed our mark. The first figure is 25% in RPBE, 25% in BEEF-vdW and 30% in r²SCAN+rVV10. Those on a lattice site were off by 0.70 eV (50%) and 0.75 eV (79%), against measurements that we had marked beforehand as weak. For the barriers against measured ones, most of which are of diffusion in the bulk and were set beside the inner hop's, in 15 cases (C, H, N and O), rev-vdW-DF2 was off by a mean 0.24 eV (18% of their mean size), and by 34% in the changes between them, which missed our mark. The first figure is 17% in RPBE, 19% in BEEF-vdW and 19% in r²SCAN+rVV10."], "members": [{"member": "1.4 on each nm²", "rev-vdW-DF2": 0.91, "RPBE": 0.92, "BEEF-vdW": 0.96, "r²SCAN+rVV10": 1.04}, {"member": "10.0 on each nm²", "rev-vdW-DF2": 0.57, "RPBE": 0.61, "BEEF-vdW": 0.69, "r²SCAN+rVV10": 0.63}], "agreement": {"margin": 0.05, "all methods": {"on_each_member's_sign": {"agree": 2, "disagree": 0}, "on_each_pair's_order": {"agree": 1, "disagree": 0}}, "RPBE against rev-vdW-DF2": {"on_each_member's_sign": {"agree": 2, "disagree": 0}, "on_each_pair's_order": {"agree": 1, "disagree": 0}, "mean_difference": 0.025, "mean_absolute_difference_as_percent_of_the_mean_size": 3.4, "mean_absolute_difference_in_changes_between_members_as_percent_of_their_mean_size": 8.8}, "BEEF-vdW against rev-vdW-DF2": {"on_each_member's_sign": {"agree": 2, "disagree": 0}, "on_each_pair's_order": {"agree": 1, "disagree": 0}, "mean_difference": 0.085, "mean_absolute_difference_as_percent_of_the_mean_size": 11.5, "mean_absolute_difference_in_changes_between_members_as_percent_of_their_mean_size": 20.6}, "r²SCAN+rVV10 against rev-vdW-DF2": {"on_each_member's_sign": {"agree": 2, "disagree": 0}, "on_each_pair's_order": {"agree": 1, "disagree": 0}, "mean_difference": 0.095, "mean_absolute_difference_as_percent_of_the_mean_size": 12.8, "mean_absolute_difference_in_changes_between_members_as_percent_of_their_mean_size": 20.6}}}, {"quantity": "the deep state's energy over that on the face, in eV", "methods_and_checks": ["Plane-wave PAW DFT in VASP 6.6.1, with its usual datasets at 450 eV. rev-vdW-DF2 made the structures, from the proposals of the learned potential PET-MAD. RPBE, BEEF-vdW and r²SCAN+rVV10 are single points on those, with all lengths scaled to each one's own lattice. The face is an ideal one, in a small cell with no other defect, and energies are electronic unless they say otherwise. The shallow zone is the first 2 to 3 Å under the face, and the deep one the next as many. The values are for one atom going under, while any others stay on the face. Our check against measurements, mostly quoted ones, had only lone atoms in pure metals, with no halogen and only two on a lattice site. It added the interstitials' zero-point energies. For the deepest H's energy against the enthalpy of solution in the bulk, in 14 cases (H), rev-vdW-DF2 was off by a mean 0.11 eV (24% of their mean size), and by 21% in the changes between them, which met our mark. The first figure is 42% in RPBE, 52% in BEEF-vdW and 23% in r²SCAN+rVV10. For the face's state against the deepest, beside the enthalpy of segregation, in 15 cases (C, S, Si and H), rev-vdW-DF2 was off by a mean 0.29 eV (23% of their mean size), and by 56% in the changes between them, which missed our mark. The first figure is 25% in RPBE, 25% in BEEF-vdW and 30% in r²SCAN+rVV10. Those on a lattice site were off by 0.70 eV (50%) and 0.75 eV (79%), against measurements that we had marked beforehand as weak. For the barriers against measured ones, most of which are of diffusion in the bulk and were set beside the inner hop's, in 15 cases (C, H, N and O), rev-vdW-DF2 was off by a mean 0.24 eV (18% of their mean size), and by 34% in the changes between them, which missed our mark. The first figure is 17% in RPBE, 19% in BEEF-vdW and 19% in r²SCAN+rVV10."], "members": [{"member": "1.4 on each nm²", "rev-vdW-DF2": 1.11, "RPBE": 1.1, "BEEF-vdW": 1.16, "r²SCAN+rVV10": 1.24}, {"member": "10.0 on each nm²", "rev-vdW-DF2": 0.62, "RPBE": 0.64, "BEEF-vdW": 0.73, "r²SCAN+rVV10": 0.66}], "agreement": {"margin": 0.05, "all methods": {"on_each_member's_sign": {"agree": 2, "disagree": 0}, "on_each_pair's_order": {"agree": 1, "disagree": 0}}, "RPBE against rev-vdW-DF2": {"on_each_member's_sign": {"agree": 2, "disagree": 0}, "on_each_pair's_order": {"agree": 1, "disagree": 0}, "mean_difference": 0.005, "mean_absolute_difference_as_percent_of_the_mean_size": 1.7, "mean_absolute_difference_in_changes_between_members_as_percent_of_their_mean_size": 6.1}, "BEEF-vdW against rev-vdW-DF2": {"on_each_member's_sign": {"agree": 2, "disagree": 0}, "on_each_pair's_order": {"agree": 1, "disagree": 0}, "mean_difference": 0.08, "mean_absolute_difference_as_percent_of_the_mean_size": 9.2, "mean_absolute_difference_in_changes_between_members_as_percent_of_their_mean_size": 12.2}, "r²SCAN+rVV10 against rev-vdW-DF2": {"on_each_member's_sign": {"agree": 2, "disagree": 0}, "on_each_pair's_order": {"agree": 1, "disagree": 0}, "mean_difference": 0.085, "mean_absolute_difference_as_percent_of_the_mean_size": 9.8, "mean_absolute_difference_in_changes_between_members_as_percent_of_their_mean_size": 18.4}}}, {"quantity": "the barrier from the face to the shallow state, in eV", "methods_and_checks": ["Plane-wave PAW DFT in VASP 6.6.1, with its usual datasets at 450 eV. rev-vdW-DF2 made the structures, from the proposals of the learned potential PET-MAD. RPBE, BEEF-vdW and r²SCAN+rVV10 are single points on those, with all lengths scaled to each one's own lattice. The face is an ideal one, in a small cell with no other defect, and energies are electronic unless they say otherwise. The shallow zone is the first 2 to 3 Å under the face, and the deep one the next as many. The values are for one atom going under, while any others stay on the face. Our check against measurements, mostly quoted ones, had only lone atoms in pure metals, with no halogen and only two on a lattice site. It added the interstitials' zero-point energies. For the deepest H's energy against the enthalpy of solution in the bulk, in 14 cases (H), rev-vdW-DF2 was off by a mean 0.11 eV (24% of their mean size), and by 21% in the changes between them, which met our mark. The first figure is 42% in RPBE, 52% in BEEF-vdW and 23% in r²SCAN+rVV10. For the face's state against the deepest, beside the enthalpy of segregation, in 15 cases (C, S, Si and H), rev-vdW-DF2 was off by a mean 0.29 eV (23% of their mean size), and by 56% in the changes between them, which missed our mark. The first figure is 25% in RPBE, 25% in BEEF-vdW and 30% in r²SCAN+rVV10. Those on a lattice site were off by 0.70 eV (50%) and 0.75 eV (79%), against measurements that we had marked beforehand as weak. For the barriers against measured ones, most of which are of diffusion in the bulk and were set beside the inner hop's, in 15 cases (C, H, N and O), rev-vdW-DF2 was off by a mean 0.24 eV (18% of their mean size), and by 34% in the changes between them, which missed our mark. The first figure is 17% in RPBE, 19% in BEEF-vdW and 19% in r²SCAN+rVV10."], "members": [{"member": "1.4 on each nm²", "rev-vdW-DF2": 1.24, "RPBE": 1.25, "BEEF-vdW": 1.27, "r²SCAN+rVV10": 1.4}, {"member": "10.0 on each nm²", "rev-vdW-DF2": 1.02, "RPBE": 1.05, "BEEF-vdW": 1.1, "r²SCAN+rVV10": 1.13}], "agreement": {"margin": 0.05, "all methods": {"on_each_member's_sign": {"agree": 2, "disagree": 0}, "on_each_pair's_order": {"agree": 1, "disagree": 0}}, "RPBE against rev-vdW-DF2": {"on_each_member's_sign": {"agree": 2, "disagree": 0}, "on_each_pair's_order": {"agree": 1, "disagree": 0}, "mean_difference": 0.02, "mean_absolute_difference_as_percent_of_the_mean_size": 1.8, "mean_absolute_difference_in_changes_between_members_as_percent_of_their_mean_size": 9.1}, "BEEF-vdW against rev-vdW-DF2": {"on_each_member's_sign": {"agree": 2, "disagree": 0}, "on_each_pair's_order": {"agree": 1, "disagree": 0}, "mean_difference": 0.055, "mean_absolute_difference_as_percent_of_the_mean_size": 4.9, "mean_absolute_difference_in_changes_between_members_as_percent_of_their_mean_size": 22.7}, "r²SCAN+rVV10 against rev-vdW-DF2": {"on_each_member's_sign": {"agree": 2, "disagree": 0}, "on_each_pair's_order": {"agree": 1, "disagree": 0}, "mean_difference": 0.135, "mean_absolute_difference_as_percent_of_the_mean_size": 11.9, "mean_absolute_difference_in_changes_between_members_as_percent_of_their_mean_size": 22.7}}}]}